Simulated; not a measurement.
{"formula": "K2NaCo(CN)6", "space_group": "P2_1/c", "property": "surface energy and band edges", "of": {"face": "(0 0 1)", "termination": "N, with K at 0.36 Å and C at 1.10 Å beneath it as cut"}, "method": {"name": "r²SCAN on a slab, with HSE06 for the band edges that are marked so", "program": "dft", "known_error": "In our tests on ten faces, ionisation energies were on average 0.4 eV off in HSE06 and 0.8 in r²SCAN, and up to 1.1 and 1.7 too low (MgO), and seven faces' affinities 0.3 and 0.4 eV off on average, and up to 0.9 and 1.2; the surface energy is untested."}, "notes": ["The band edges are the crystal's own, and leave out the face's states in the gap.", "The cut isn't flat, but goes round some atoms.", "The cut breaks 11.4 K–N (2.85 to 3.34 Å), 3.8 K–C (3.16 Å) and 3.8 Na–N (2.50 Å) bonds per nm², besides 3.8 K–C (3.34 Å) contacts, for the two new faces together.", "The slab is bare and stoichiometric. A learned potential (PET-OMat) chose its cut and starting positions, from which r²SCAN relaxed it, with its middle held. A reconstruction may have been missed.", "The remaining notes are on the crystal's structure and ground state.", "The gap in r²SCAN is typically 20 to 30% too narrow, by our tests.", "r²SCAN puts the magnetic metals Cr, Fe and Co too low in energy beside many of their compounds, so this crystal's energy above the hull may be too high."], "caution": "Some of these results are doubtful; see the notes after them.", "structure": {"cell": {"a": 6.997, "b": 7.516, "c": 12.257, "beta": 123.5}, "sites": [["K", "4e", 0.2159, 0.0819, 0.7454], ["Na", "2a", 0, 0, 0], ["Co", "2d", 0.5, 0, 0.5], ["C", "4e", 0.2429, 0.1314, 0.4616], ["C", "4e", 0.324, 0.7084, 0.9511], ["C", "4e", 0.4161, 0.0282, 0.3273], ["N", "4e", 0.0803, 0.2115, 0.4351], ["N", "4e", 0.2094, 0.6653, 0.4193], ["N", "4e", 0.3616, 0.0488, 0.2198]], "relaxed_in": "r²SCAN", "starting_structure": "a measured one from the Crystallography Open Database", "slab": {"atoms": 64, "thickness_A": 20.4, "surface_cell": {"a": 7.0, "b": 7.52, "gamma": 90.0}}}, "values": {"surface_energy_J_per_m2": 0.24, "ionisation_energy_eV": 7.12, "electron_affinity_eV": 2.28, "ionisation_energy_hse06_eV": 8.23, "electron_affinity_hse06_eV": 1.37, "gap_at_face_eV": 4.64, "filled_surface_states_above_valence_top_eV": 0.21, "tensile_surface_stress_averaged_over_directions_N_per_m": -0.1, "outer_atoms_move_out_from_slab_middle_A": {"N": 0.0}}, "ground_state": {"method": "r²SCAN", "program": "dft", "energy_above_hull_meV_per_atom": 61, "magnetic_order": "none"}, "notes_on_the_results": {"notes": ["The band edges in HSE06 rest on its gap for the crystal, of 6.86 eV. If this gap lies between the filled and the empty d levels of Co, HSE06 may overstate it, since in pyrite it sets such levels over 1 eV farther apart than GW does (Zhang and Jiang, 2021, Front. Chem. 9, 747972).", "Another cut of this face gives 0.29 J/m²."]}, "run_times": {"this_property": ["The learned potential PET-OMat, first guess at the structure, which DFT may not use (32 atoms): 15 s on 4 vCPUs (AMD EPYC).", "The learned potential PET-OMat, screening and relaxations of candidate slabs, 3 runs (at most 128 atoms): from 4.5 min (1 face) to 21 min (13 faces) on 16 vCPUs (AMD EPYC), summing to 31 min.", "r²SCAN relaxation in a fixed cell, 8 runs (cell with vacuum): from 16 s (32 atoms, 9 k-points, 4 steps) to 85 s (96 atoms, 6 k-points, 11 steps) on 16 vCPUs (AMD EPYC), summing to 4.8 min.", "r²SCAN single point, 7 runs (32 atoms): from 19 s (24 k-points) to 70 s (9 k-points, cell with vacuum) on 4 vCPUs, summing to 4.2 min.", "r²SCAN single point, 7 runs (cell with vacuum): from 13 s (64 atoms, 9 k-points) to 37 s (96 atoms, 6 k-points) on 16 vCPUs (AMD EPYC), summing to 2.5 min.", "r²SCAN single point with band energies, 4 runs (cell with vacuum): from 31 s (64 atoms, 9 k-points, bands at 16 k-points) to 80 s (96 atoms, 6 k-points, bands at 14 k-points) on 16 vCPUs (AMD EPYC), summing to 3.4 min.", "r²SCAN single point with band energies, 2 runs (32 atoms, bands at 1 k-point): 12 s (12 k-points) and 14 s (18 k-points) on 4 vCPUs (Intel Xeon).", "HSE06 single point with band energies (32 atoms, 12 k-points, bands at 2 k-points): 25 s on 16 vCPUs (AMD EPYC).", "HSE06 single point, 3 runs (4 k-points, cell with vacuum): from 26 s (32 atoms) to 64 s (64 atoms) on 16 vCPUs (AMD EPYC), summing to 1.9 min.", "Together these used 12 vCPU-hours.", "These runs were for 4 cuts of its faces together."]}}